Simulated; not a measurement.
{"formula": "MnGaAlO4", "space_group": "Cmcm", "property": "lattice thermal conductivity", "of": {"temperature_K": 600}, "method": {"name": "the phonons' Boltzmann equation with three-phonon, four-phonon and isotope scattering but none by spins, and wave-like tunnelling between branches, on forces from r²SCAN+U", "program": "The DFT code, phono3py 4.13 and FourPhonon 1.3, with our own scripts for the force constants", "known_error": "In our test of r²SCAN near 300 K on 44 crystals that are bonded in three dimensions, it lay typically 13% above single crystals' measured values and 50% above polycrystals', and one in ten was off by a factor of 2. None of those was a metal or a magnet, or held hydrogen."}, "notes": ["Ga and Al are ordered here on sites with like surroundings, over which a real sample may mix them at random. The conductivity is the ordered model's. Scattering by disorder is left out, so the disordered alloy's may be several times lower, above all where it mixes unlike masses.", "The conductivity is a mean over directions, for the perfect lattice as it is at 0 K, whether or not that survives to this temperature.", "The force constants were fitted to the forces in 100 randomly displaced supercells, with Born charges found by perturbation theory with PBEsol+U, on the crystal as relaxed in that, with a U of 3.9 eV on Mn.", "The forces are those of the antiferromagnetic state that was calculated, at 0 K. Heat that the spins carry is left out, and so is their scattering of phonons. That scattering would lower the lattice's part, above all where the spins are disordered. In our test at 300 K, MnF₂, MnO and MnTe, and NiO and Fe₂O₃ with a U, came out at 0.7 to 1.4 times their measured conductivities, but Cr₂O₃ at 3.4 times.", "The strongest bonds set the cubic forces' share, which says little of a loosely held atom.", "The carriers' medians are weighted by the heat that each mode carries, and that of the free path needn't be the product of the other two. These medians follow whichever modes still carry the heat, so more scattering can raise them.", "The carriers' speed along a direction is only its part that way, and the figures that name no direction are of the mean.", "Branches are counted from the lowest at each wavevector.", "The phonons' mesh has 630 wavevectors, and a listed mode's share of the heat is that of all its equivalent wavevectors together. The modes nearest Γ also stand for the longer waves that the mesh misses, so their shares, and those of the lowest frequencies, depend on the mesh.", "Tunnelling between branches is in the conductivity, and is left out of the shares of the heat and of the medians.", "An element's sites are numbered in the order in which the structure lists them.", "The heat capacity and the diffusivity too are the vibrations' alone.", "Wavevectors q are in the reciprocal axes of the conventional cell. After ≡ comes the shortest equivalent one.", "The remaining notes are on the crystal's structure and ground state.", "In our tests on oxides of divalent Mn or Ni, the gap in r²SCAN with a U was mostly too narrow, by up to 1.8 eV.", "r²SCAN+U can choose the wrong magnetic order, or give one to a crystal that really has none."], "structure": {"cell": {"a": 5.855, "b": 8.893, "c": 6.055}, "sites": [["Mn", "4a", 0, 0, 0], ["Ga", "4c", 0, 0.3493, 0.25], ["Al", "4c", 0, 0.6462, 0.25], ["O", "8f", 0, 0.2448, 0.5089], ["O", "8g", 0.2229, 0.506, 0.25]], "relaxed_in": "r²SCAN+U (U = 1.7 eV on Mn)", "starting_structure": "a calculated one from the Alexandria database"}, "values": {"conductivity_W_per_m_K": 6.8, "conductivity_by_axis_W_per_m_K": {"a": 5.4, "b": 4.8, "c": 10}, "isotopically_pure_conductivity_W_per_m_K": 6.8, "conductivity_in_100_nm_grains_W_per_m_K": 5.3, "conductivity_by_axis_within_one_100_nm_grain_W_per_m_K": {"a": 4.2, "b": 3.6, "c": 8.0}, "frequency_below_which_heat_is_carried_in_100_nm_grains_cm-1": {"50%": 102, "90%": 266}, "percent_of_heat_by_the_lowest_three_branches_in_100_nm_grains": 58, "lattice_thermal_diffusivity_mm2_per_s": 2.0, "isochoric_heat_capacity_MJ_per_m3_K": 3.35, "heat_carriers": {"median_free_path_nm": 16, "median_speed_km_per_s": 3.6, "median_lifetime_ps": 3.8, "percent_of_heat_capacity_that_carries_half_the_heat": 1.3}, "heat_carriers_along_the_best_direction": {"median_speed_km_per_s": 3.5, "median_lifetime_ps": 3.3, "percent_of_heat_capacity_that_carries_half_the_heat": 0.85}, "heat_carriers_along_the_worst_direction": {"median_speed_km_per_s": 2.5, "median_lifetime_ps": 5.3, "percent_of_heat_capacity_that_carries_half_the_heat": 0.41}, "frequency_below_which_heat_is_carried_cm-1": {"50%": 88, "90%": 223}, "percent_of_heat_by_frequency_cm-1": {"0 to 50": 17, "50 to 100": 41, "100 to 150": 20, "150 to 200": 9, "200 to 250": 4, "250 to 300": 2, "300 to 350": 1, "350 to 400": 1, "over 400": 5}, "percent_of_heat_by_branch": {"1": 18, "2": 29, "3": 20, "4": 8, "5": 3, "6": 3, "7 to 42": 19}, "modes_that_carry_the_most_heat": [{"branch": 2, "at": "q = (1/9, 1/5, 1/7)", "equivalent_wavevectors": 8, "frequency_cm-1": 54, "speed_km_per_s": 4.1, "lifetime_ps": 22, "percent_of_heat": 2.8}, {"branch": 2, "at": "q = (1/9, 0, 0)", "equivalent_wavevectors": 2, "frequency_cm-1": 22, "speed_km_per_s": 3.4, "lifetime_ps": 100, "percent_of_heat": 2.4}, {"branch": 3, "at": "q = (0, 0, 1/7)", "equivalent_wavevectors": 2, "frequency_cm-1": 66, "speed_km_per_s": 7.9, "lifetime_ps": 14, "percent_of_heat": 2.3}, {"branch": 2, "at": "q = (0, 0, 1/7)", "equivalent_wavevectors": 2, "frequency_cm-1": 28, "speed_km_per_s": 3.8, "lifetime_ps": 56, "percent_of_heat": 2.3}, {"branch": 2, "at": "q = (0, 1/5, 0)", "equivalent_wavevectors": 2, "frequency_cm-1": 26, "speed_km_per_s": 3.4, "lifetime_ps": 70, "percent_of_heat": 2.1}, {"branch": 1, "at": "q = (1/9, 0, 1/7)", "equivalent_wavevectors": 4, "frequency_cm-1": 35, "speed_km_per_s": 3.6, "lifetime_ps": 36, "percent_of_heat": 2.0}, {"branch": 3, "at": "q = (1/9, 1/5, 0)", "equivalent_wavevectors": 4, "frequency_cm-1": 68, "speed_km_per_s": 6.8, "lifetime_ps": 10, "percent_of_heat": 1.9}, {"branch": 3, "at": "q = (0, 1/5, 1/7)", "equivalent_wavevectors": 4, "frequency_cm-1": 80, "speed_km_per_s": 7.2, "lifetime_ps": 7.6, "percent_of_heat": 1.8}], "heat_capacity_weighted_anharmonic_linewidth_percent_of_frequency": 3.2, "cubic_forces_at_classical_thermal_displacements_percent_of_harmonic": 23, "four_phonon_percent_of_heat_carrying_phonons_scattering": 11, "tunnelling_percent_of_conductivity": 8}, "ground_state": {"method": "r²SCAN+U", "program": "dft", "energy_above_hull_meV_per_atom": 106, "magnetic_order": "antiferromagnetic"}, "notes_on_the_results": {"notes": ["The conductivity would be 12% higher without four-phonon scattering, and 1% lower in the relaxation-time approximation.", "Our own correction for the longest sound waves, which phono3py's mesh samples poorly, gives 10% of the conductivity.", "The grains' walls are taken to scatter every phonon. The conductivity in grains includes 0.55 W/(m K) of tunnelling, which was calculated again with the walls' scattering added to the modes' widths. The values by axis within one grain include tunnelling.", "Tunnelling isn't calculated again for the mean values without four-phonon scattering and with one isotope of each element, but is held at 0.55 W/(m K).", "By the fitted force constants, the lowest optical mode at Γ is 69 cm⁻¹, moving the atoms mostly along c, with 59% of its kinetic energy on Ga, 23% on O (23% on O1) and 18% on Al; and the lowest mode of the waves that double the cell, at the zone-boundary point q = (1, 0, 0) ≡ (0, 1, 0), is 59 cm⁻¹, moving the atoms mostly along c, with 49% of its kinetic energy on Ga, 28% on O (20% on O1) and 16% on Al. A mode can be low because its atoms are heavy, so these shares needn't show which atom is held most loosely.", "A separate calculation of its harmonic spectrum, by frozen waves, found no imaginary mode at its own wavevectors."]}, "run_times": {"this_property": ["Drawing of randomly displaced supercells: 2 s on 4 vCPUs (Intel Xeon).", "r²SCAN+U single point, 104 runs (spin-polarised): from 7 s (56 atoms, 2×2×2 k-mesh) to 60 s (70 atoms, 18 k-points) on 16 vCPUs, summing to 39 min.", "PBEsol+U single point (14 atoms, 60 k-points, spin-polarised): 13 s on 4 vCPUs (Intel Xeon).", "PBEsol+U single point (14 atoms, 240 k-points, spin-polarised): 11 s on 16 vCPUs (Intel Xeon).", "PBEsol+U relaxation (14 atoms, 60 k-points, spin-polarised, 6 steps): 10 s on 16 vCPUs (Intel Xeon).", "PBEsol+U single point with band energies, 2 runs (14 atoms, 240 k-points, spin-polarised): 9 s (bands at 10 k-points) and 20 s (bands at 129 k-points) on 16 vCPUs (Intel Xeon).", "PBEsol+U DFPT permittivity and Born charges with their ground state (14 atoms, 144 k-points, further k-points of its own for the field's response, spin-polarised): 68 s on 16 vCPUs (Intel Xeon).", "phono3py and FourPhonon, phonon Boltzmann transport with three-phonon scattering and randomly sampled four-phonon processes, after a fit of force constants to given forces (14 atoms, 630 three-phonon q-points): 3.7 min on 16 vCPUs (AMD EPYC).", "Together these used 12 vCPU-hours."]}}